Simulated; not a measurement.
{"formula": "TlMnZrF7", "space_group": "Cmcm", "property": "electric field gradients and quadrupole couplings", "method": {"name": "r²SCAN+U (U = 1.7 eV on Mn)", "program": "dft", "known_error": "In our tests on 74 crystals, none a known magnet or with a U, 83 quadrupole couplings lay typically 10% from the measured ones, but small ones can be far off, and in four salts with nearly degenerate d orbitals Fe's Mössbauer splittings were mostly 1.6 to 3 times too large."}, "notes": ["The gradients are for atoms at rest. Vzz is the tensor's principal value of largest size. A coupling is the size of eQVzz/h, for the isotope's tabulated quadrupole moment Q (Stone, IAEA, INDC(NDS)-0833, 2021). A site's number counts its element's sites in the structure's order.", "Spin–orbit coupling is left out, which can move the gradients at and beside Tl. In our tests it moved some heavy elements' by next to nothing, and Bi's in Bi₂Se₃ by over half.", "We haven't compared a gradient at Tl with measurement, so the known error doesn't cover it.", "The gradients are those of the magnetic state, whose order, uneven filling of the orbitals or slight distortion can give a site a gradient or an asymmetry that the structure's symmetry forbids. Where it makes a site's atoms differ, the largest is given. An NQR line leaves out the hyperfine field of that order, which would split it.", "The remaining notes are on the crystal's structure and ground state.", "A measured crystal that otherwise matches it is reported with a distortion to a lower symmetry, which the calculated one lacks.", "In our tests on five chlorides and bromides, the gap in r²SCAN with a U was up to 1.5 eV too narrow. We have tested no fluoride, whose gap may be several eV too narrow.", "With spin–orbit coupling a gap in r²SCAN+U is usually too narrow, so it needn't be nearer the real one than the gap without.", "r²SCAN+U can choose the wrong magnetic order, or give one to a crystal that really has none."], "caution": "The crystal's structure or ground state is in some doubt; see the notes after the results.", "structure": {"cell": {"a": 6.679, "b": 10.962, "c": 8.299}, "sites": [["Tl", "4a", 0, 0, 0], ["Mn", "4c", 0, 0.3084, 0.25], ["Zr", "4c", 0, 0.6908, 0.25], ["F", "4c", 0, 0.5046, 0.25], ["F", "8f", 0, 0.2999, 0.506], ["F", "8g", 0.1828, 0.848, 0.25], ["F", "8g", 0.198, 0.1416, 0.25]], "relaxed_in": "r²SCAN+U (U = 1.7 eV on Mn)", "starting_structure": "a measured one from the Crystallography Open Database"}, "values": {"sites": {"Tl": {"Vzz_1e21_V_per_m2": -6.79, "asymmetry": 0.69}, "Mn": {"Vzz_1e21_V_per_m2": -1.47, "asymmetry": 0.05, "Vzz_axis": "along a (towards a neighbouring F)", "isotope": "55Mn", "quadrupole_coupling_size_MHz": 11.7, "highest_NQR_line_MHz": 3.52}, "Zr": {"Vzz_1e21_V_per_m2": 2.75, "asymmetry": 0.25, "isotope": "91Zr", "quadrupole_coupling_size_MHz": 11.7, "highest_NQR_line_MHz": 3.47}, "F1": {"Vzz_1e21_V_per_m2": 7.81, "asymmetry": 0.78}, "F2": {"Vzz_1e21_V_per_m2": 5.77, "asymmetry": 0.08}, "F3": {"Vzz_1e21_V_per_m2": 4.14, "asymmetry": 0.37}, "F4": {"Vzz_1e21_V_per_m2": 3.91, "asymmetry": 0.62}}}, "ground_state": {"method": "r²SCAN+U", "program": "dft", "energy_above_hull_meV_per_atom": 0, "magnetic_order": "antiferromagnetic", "kind_of_order_is_decided_in_this_method": false}, "notes_on_the_results": {"notes": ["By Löwdin's projections, Mn's d orbitals hold 5.17 electrons, and dxy + dx²−y² − (dxz + dyz)/2 − dz² is −0.01, with z along the axis of Vzz. These counts move charge from anions to cations, so they compare only between sites with like neighbours, and to about 0.03 electron. A positive imbalance makes Vzz more positive, but uneven p orbitals, which aren't counted, often outweigh it.", "The remaining notes are on the crystal's structure and ground state.", "The crystal's relaxation began in space group P2_1/m with 20 atoms in the primitive cell, and ended within 0.03 Å of the higher symmetry of space group Cmcm.", "The magnetic order is undecided, since the lowest states are too close to rank with confidence.", "The gap depends on the order: in r²SCAN+U and on the same k-points, another state, with a net moment of 5.0 μB per formula unit, has a gap that is 0.20 eV narrower.", "The ground state's band edges weren't searched for again with spin–orbit coupling, so its gap with that may be too wide."]}, "run_times": {"this_property": ["r²SCAN+U single point with electric field gradients (40 atoms, 72 k-points, spin-polarised): 74 s on 16 vCPUs (AMD EPYC).", "r²SCAN+U single point (40 atoms, 72 k-points, spin-polarised): 81 s on 16 vCPUs (AMD EPYC).", "Together these used 41 vCPU-minutes."]}}